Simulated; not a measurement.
{"formula": "SrNi2Fe(PO4)3", "space_group": "Imma", "property": "electric field gradients and quadrupole couplings", "method": {"name": "r²SCAN+U (U = 2.4 eV on Ni and 2.5 eV on Fe)", "program": "our DFT code", "known_error": "In our tests on 74 crystals, none a known magnet or with a U, 83 quadrupole couplings lay typically 10% from the measured ones, but small ones can be far off, and in four salts with nearly degenerate d orbitals Fe's Mössbauer splittings were mostly 1.6 to 3 times too large."}, "notes": ["The gradients are for atoms at rest. Vzz is the tensor's principal value of largest size. A coupling is the size of eQVzz/h, for the isotope's tabulated quadrupole moment Q (Stone, IAEA, INDC(NDS)-0833, 2021). A site's number counts its element's sites in the structure's order.", "The gradient at Ni is less sure than the known error says. In our repeats of gradients over 0.3 × 10²¹ V/m² that passed our other checks, our DFT code's and VASP's sizes differed by over a quarter at 17 of 48 sites of Ni and 12 of 44 of Ir, against 4% of all others.", "The gradients are those of the magnetic state, whose order, uneven filling of the orbitals or slight distortion can give a site a gradient or an asymmetry that the structure's symmetry forbids. Where it makes a site's atoms differ, the largest is given. An NQR line leaves out the hyperfine field of that order, which would split it.", "The remaining notes are on the crystal's structure and ground state.", "In our tests on oxides, the gap in r²SCAN with a U missed measured ones by 0.5 eV on average, and was about as often too wide as too narrow.", "r²SCAN+U can choose the wrong magnetic order, or give one to a crystal that really has none."], "caution": "Some of these results are doubtful; see the notes after them.", "values": {"sites": {"Sr": {"Vzz_1e21_V_per_m2": 5.79, "asymmetry": 0.73, "isotope": "87Sr", "quadrupole_coupling_size_MHz": 42.7, "highest_NQR_line_MHz": 6.8}, "Ni": {"Vzz_1e21_V_per_m2": 0.5, "asymmetry": 0.09, "isotope": "61Ni", "quadrupole_coupling_size_MHz": 1.94, "highest_NQR_line_MHz": 0.972}, "Fe": {"Vzz_1e21_V_per_m2": 7.45, "asymmetry": 0.53}, "P1": {"Vzz_1e21_V_per_m2": -0.83, "asymmetry": 0.34}, "P2": {"Vzz_1e21_V_per_m2": -3.3, "asymmetry": 0.9}, "O1": {"Vzz_1e21_V_per_m2": 8.8, "asymmetry": 0.54, "Vzz_axis": "towards a neighbouring P", "isotope": "17O", "quadrupole_coupling_size_MHz": 5.45, "highest_NQR_line_MHz": 1.55}, "O2": {"Vzz_1e21_V_per_m2": 8.23, "asymmetry": 0.58, "Vzz_axis": "towards a neighbouring P", "isotope": "17O", "quadrupole_coupling_size_MHz": 5.1, "highest_NQR_line_MHz": 1.44}, "O3": {"Vzz_1e21_V_per_m2": 8.78, "asymmetry": 0.92, "Vzz_axis": "towards a neighbouring P", "isotope": "17O", "quadrupole_coupling_size_MHz": 5.44, "highest_NQR_line_MHz": 1.46}, "O4": {"Vzz_1e21_V_per_m2": 9.42, "asymmetry": 0.53, "Vzz_axis": "towards a neighbouring P", "isotope": "17O", "quadrupole_coupling_size_MHz": 5.83, "highest_NQR_line_MHz": 1.67}}}, "structure": {"cell": {"a": 10.401, "b": 13.163, "c": 6.519}, "sites": [["Sr", "4e", 0, 0.25, 0.4086], ["Ni", "8g", 0.25, 0.6335, 0.25], ["Fe", "4a", 0, 0, 0], ["P", "4e", 0, 0.25, 0.9135], ["P", "8g", 0.25, 0.0714, 0.25], ["O", "8h", 0, 0.1558, 0.0505], ["O", "8i", 0.118, 0.25, 0.7682], ["O", "16j", 0.1383, 0.0066, 0.7935], ["O", "16j", 0.2112, 0.1356, 0.4339]], "relaxed_in": "r²SCAN+U (U = 2.4 eV on Ni and 2.5 eV on Fe)", "starting_structure": "a calculated one from the Materials Project"}, "ground_state": {"method": "r²SCAN+U", "program": "our DFT code", "energy_above_hull_meV_per_atom": 0, "magnetic_order": "antiferromagnetic"}, "notes_on_the_results": {"notes": ["By Löwdin's projections, O1's p orbital along the axis of Vzz holds 1.58 electrons, and the two across it 1.78 each on average; O3's p orbital along the axis of Vzz holds 1.58 electrons, and the two across it 1.79 each on average; O4's p orbital along the axis of Vzz holds 1.56 electrons, and the two across it 1.78 each on average. These counts move charge from anions to cations, so they compare only between sites with like neighbours, and to about 0.03 electron. In our tests such counts followed large changes of a gradient, but not always those of about 10%.", "Where the asymmetry is near 1, Vzz's sign and axis say little."]}, "run_times": {"this_property": ["Our DFT code, r²SCAN+U single point with electric field gradients (76 atoms, 48 k-points, spin-polarised): 3.4 min on 16 vCPUs (AMD EPYC).", "Our DFT code, r²SCAN+U single point (76 atoms, 48 k-points, spin-polarised): 4.8 min on 16 vCPUs (AMD EPYC).", "Together these used 2.2 vCPU-hours."]}}